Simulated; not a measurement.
{"formula": "YCuSnS3", "space_group": "Ama2", "property": "band gap", "method": {"name": "HSE06, without phonons or spin–orbit coupling, but for the values that name the coupling", "program": "dft", "known_error": "In our tests on 80 compounds of Cu or Ag, HSE06 missed the measured gap by 0.35 eV on average, and was usually too narrow."}, "notes": ["The change that spin–orbit coupling makes to the gap is from HSE06 made self-consistent with it.", "Coordinates of k are in the reciprocal axes of the conventional cell."], "values": {"band_gap_eV": 2.09, "gap_type": "indirect", "valence_top_at": "Γ", "conduction_bottom_at": "zone-boundary point k = (0, 1, 0)", "least_direct_gap_eV": 2.31, "least_direct_gap_at": "zone-boundary point k = (0, 1, 0)", "band_gap_with_spin_orbit_eV": 2.09, "least_direct_gap_with_spin_orbit_eV": 2.31}, "structure": {"cell": {"a": 10.291, "b": 12.866, "c": 4.001}, "sites": [["Y", "4a", 0, 0, 0], ["Cu", "4b", 0.25, 0.0261, 0.4711], ["Sn", "4b", 0.25, 0.2435, 0.8345], ["S", "4b", 0.25, 0.4235, 0.4895], ["S", "8c", 0.0695, 0.1345, 0.5022]], "relaxed_in": "r²SCAN", "starting_structure": "a calculated one from the Alexandria database"}, "ground_state": {"method": "r²SCAN", "program": "dft", "energy_above_hull_meV_per_atom": 28, "band_gap_eV": 1.55, "band_gap_with_spin_orbit_eV": 1.54, "magnetic_order": "none"}, "run_times": {"this_property": ["HSE06 single point with band energies (12 atoms, 48 k-points, bands at 1 k-point): 21 s on 16 vCPUs (AMD EPYC).", "HSE06 single point (12 atoms, 20 k-points): 14 s on 16 vCPUs (AMD EPYC).", "HSE06+SOC single point (12 atoms, 20 k-points): 88 s on 16 vCPUs (AMD EPYC).", "Together these used 33 vCPU-minutes."]}}